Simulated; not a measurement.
{"material": "Cr₃Ga on ZnTe(001)", "family": "metallic compounds on III–V and II–VI semiconductors", "design": {"semiconductor": "ZnTe", "face": "(001)", "contact": "Cr3Ga"}, "name": "Cr₃Ga on ZnTe(001)", "semiconductor": "ZnTe", "semiconductor_face": "(001)", "contact": "Cr3Ga", "contact_structure": "relaxed from COD 1524415", "contact_space_group": "Pm-3n", "spin": "none, so any magnetic order is left out", "terminating_element": null, "segregated_element": null, "method": "Periodic cells of alternating semiconductor and contact, each with two interfaces and its own orientation of the contact, which takes the strain. The learned potential PET-MAD chose each cell's endings and arrangement. Our DFT code then relaxed all but the semiconductor's middle in r²SCAN (PAW, 480 eV). A barrier joins r²SCAN's Fermi level to the bulk's HSE06 band edges through the electrostatic potential in that middle, with spin–orbit coupling in the valence edge. It and the interface energy are means of the cell's two interfaces. The interface energy is against the bulk semiconductor and the strained contact, whose strain energy is the learned potential's, at the chemical potentials given, which are in the middle of any range that is left free, and against the pure element for any added atoms. That with no reservoir has each cell at the potentials that favour it least, of those that the two crystals allow. A relaxation has settled once its forces are under 0.12 eV/Å and the next step promises under 0.03 eV, or once they are under 0.35 eV/Å and two steps have gained under 0.03 eV.", "check_against_measurements": {"summary": "This method failed its comparison with measurements on such contacts. Against 47 published barriers of cleanly laid contacts on III–V crystals, nearly all pure metals and two on an antimony-covered face, it was 0.30 eV off (root mean square), and 0.19 eV too low on average. The difference between two contacts on one crystal was 0.22 eV off, which is worse than the 0.17 eV of predicting none, though the difference between two semiconductors under one metal did beat that. These compounds, the ordered alloys and interface energies are unchecked. So these values are this method's, and aren't known to be a real contact's.", "properties": {}}, "notes": ["with one cell, the barrier is that of the arrangement found, and another search could give a different one", "every interface is clean and at 0 K; the search lets the outer 3 to 4 Å of each crystal mix, which for a reactive metal can take up most or all of the contact, as that may be only 11 Å thick", "the search is short and can miss the lowest arrangement, and the barriers have no image lowering or band bending", "the k-mesh is shifted to leave out the zone's centre, so states at a band's very edge aren't sampled; a negative barrier means that the Fermi level lies in the band, and its size is rough", "VASP supplied the band edges' small steps from the k-mesh to the true extrema, and the spin–orbit shift", "the comparison with measurements above has no II–VI crystal; in a separate one, electron barriers on ZnS, ZnTe and CdTe were nearly 0.4 eV too low"], "caution": "Some of these results are doubtful; see the notes after them.", "electron_barrier_eV": 1.28, "hole_barrier_eV": 0.68, "hse06_band_gap_eV": 1.96, "interface_energy_J_per_m2": 1.62, "interface_energy_with_no_reservoir_J_per_m2": 1.88, "values_are": "means over the cells", "cells_without_a_result": 0, "barrier_standard_error_eV": 0.14, "barrier_standard_error_is": "from the 0.14 eV by which such a contact's cells usually scatter", "chemical_potentials_against_the_elements_eV": {"Zn": -0.57, "Te": -0.57, "Cr": -0.03, "Ga": -0.1}, "cells": [{"contact_face": "(100)", "contact_strains_percent": [-5.1, -5.1], "area_angstrom2": 37.4, "formula": "Cr34Ga12Te16Zn14", "electron_barrier_eV": 1.28, "hole_barrier_eV": 0.68, "interface_energy_J_per_m2": 1.62, "k_mesh": [4, 4, 1], "largest_force_eV_per_angstrom": 0.066, "relaxation_settled": true, "thickest_mixed_layer_angstrom": 0.0, "contact_atoms": 46, "contact_atoms_over_3.6_angstrom_from_the_semiconductors": 38, "structure_from_the_learned_potential": {"lattice_angstrom": [[4.324, 4.324, 0.0], [-4.324, 4.324, 0.0], [4.321, -0.006, 37.709]], "species": ["Ga", "Ga", "Cr", "Cr", "Cr", "Cr", "Cr", "Cr", "Cr", "Cr", "Cr", "Cr", "Ga", "Ga", "Te", "Te", "Zn", "Zn", "Te", "Te", "Zn", "Zn", "Te", "Te", "Zn", "Zn", "Te", "Te", "Zn", "Zn", "Te", "Te", "Zn", "Zn", "Te", "Te", "Zn", "Zn", "Te", "Te", "Zn", "Zn", "Te", "Te", "Ga", "Ga", "Cr", "Cr", "Cr", "Cr", "Cr", "Cr", "Ga", "Ga", "Cr", "Cr", "Cr", "Cr", "Cr", "Cr", "Cr", "Cr", "Cr", "Cr", "Ga", "Ga", "Cr", "Cr", "Ga", "Ga", "Cr", "Cr", "Cr", "Cr", "Cr", "Cr"], "cartesian_positions_angstrom": [[-2.162, 4.324, -14.645], [2.162, 4.324, -14.645], [1.022, 6.486, -14.54], [-1.026, 6.486, -14.54], [-1.026, 2.163, -14.54], [1.022, 2.162, -14.54], [-0.0, 4.324, -13.348], [-4.324, 4.324, -13.348], [-2.163, 5.349, -12.36], [-2.164, 3.294, -12.36], [2.161, 5.349, -12.36], [2.16, 3.294, -12.36], [-0.001, 6.486, -12.039], [-0.001, 2.162, -12.039], [-2.164, 4.329, -9.925], [2.16, 4.329, -9.925], [-4.327, 4.324, -8.426], [-0.003, 4.324, -8.426], [0.0, 2.163, -6.888], [0.0, 6.486, -6.888], [2.162, 6.486, -5.35], [2.162, 2.162, -5.35], [-2.162, 4.324, -3.822], [2.162, 4.324, -3.822], [4.324, 4.324, -2.293], [0.0, 4.324, -2.293], [0.0, 2.162, -0.764], [0.0, 6.486, -0.764], [2.162, 6.486, 0.764], [2.162, 2.162, 0.764], [-2.162, 4.324, 2.293], [2.162, 4.324, 2.293], [4.324, 4.324, 3.822], [0.0, 4.324, 3.822], [0.0, 2.162, 5.35], [0.0, 6.486, 5.35], [2.162, 6.483, 6.869], [2.162, 2.159, 6.869], [-2.166, 4.32, 8.407], [2.162, 4.32, 8.408], [-0.003, 4.322, 9.944], [-0.003, -0.002, 9.947], [-0.001, 2.16, 11.439], [-0.001, 6.482, 11.439], [2.158, 4.317, 13.541], [-2.166, 4.317, 13.541], [-1.046, 2.156, 13.868], [1.039, 2.154, 13.871], [-1.046, 6.48, 13.868], [1.039, 6.477, 13.871], [-0.004, 4.318, 14.851], [-0.004, -0.006, 14.851], [-0.005, 6.479, 16.15], [-0.004, 2.155, 16.15], [-2.166, 3.296, 16.049], [2.158, 3.296, 16.049], [-2.167, 5.338, 16.048], [2.157, 5.339, 16.048], [4.32, 4.317, 17.25], [-0.003, 4.317, 17.25], [1.042, 6.479, 18.453], [1.042, 2.155, 18.453], [-1.05, 2.156, 18.453], [-1.05, 6.479, 18.453], [-2.165, 4.318, 18.412], [2.159, 4.318, 18.412], [4.32, 4.316, 19.608], [-0.004, 4.316, 19.608], [-0.005, 6.478, 20.806], [-0.005, 2.155, 20.806], [-2.166, 3.27, 20.764], [2.158, 3.27, 20.764], [-2.167, 5.364, 20.764], [2.156, 5.364, 20.764], [4.321, 4.317, 21.963], [-0.003, 4.317, 21.963]]}, "structure_relaxed_in_r2scan": {"lattice_angstrom": [[4.324, 4.324, 0.0], [-4.324, 4.324, 0.0], [4.32, -0.016, 37.645]], "species": ["Ga", "Ga", "Cr", "Cr", "Cr", "Cr", "Cr", "Cr", "Cr", "Cr", "Cr", "Cr", "Ga", "Ga", "Te", "Te", "Zn", "Zn", "Te", "Te", "Zn", "Zn", "Te", "Te", "Zn", "Zn", "Te", "Te", "Zn", "Zn", "Te", "Te", "Zn", "Zn", "Te", "Te", "Zn", "Zn", "Te", "Te", "Zn", "Zn", "Te", "Te", "Ga", "Ga", "Cr", "Cr", "Cr", "Cr", "Cr", "Cr", "Ga", "Ga", "Cr", "Cr", "Cr", "Cr", "Cr", "Cr", "Cr", "Cr", "Cr", "Cr", "Ga", "Ga", "Cr", "Cr", "Ga", "Ga", "Cr", "Cr", "Cr", "Cr", "Cr", "Cr"], "cartesian_positions_angstrom": [[-2.162, 4.336, -14.568], [2.162, 4.336, -14.568], [1.012, 6.498, -14.502], [-1.011, 6.498, -14.501], [-1.011, 2.174, -14.501], [1.012, 2.174, -14.502], [0.0, 4.335, -13.271], [-4.324, 4.335, -13.271], [-2.161, 5.458, -12.329], [-2.161, 3.208, -12.336], [2.162, 5.458, -12.329], [2.162, 3.208, -12.336], [0.001, 6.496, -11.956], [0.001, 2.173, -11.956], [-2.162, 4.33, -9.919], [2.162, 4.33, -9.919], [-4.324, 4.327, -8.425], [0.0, 4.327, -8.425], [0.0, 2.166, -6.882], [0.0, 6.489, -6.882], [2.162, 6.486, -5.35], [2.162, 2.162, -5.35], [-2.162, 4.324, -3.822], [2.162, 4.324, -3.822], [4.324, 4.324, -2.293], [0.0, 4.324, -2.293], [0.0, 2.162, -0.764], [0.0, 6.486, -0.764], [2.162, 6.486, 0.764], [2.162, 2.162, 0.764], [-2.162, 4.324, 2.293], [2.162, 4.324, 2.293], [4.324, 4.324, 3.822], [0.0, 4.324, 3.822], [0.0, 2.162, 5.35], [0.0, 6.486, 5.35], [2.162, 6.484, 6.882], [2.162, 2.161, 6.882], [-2.16, 4.322, 8.416], [2.166, 4.322, 8.415], [0.004, 4.322, 9.956], [0.004, -0.002, 9.958], [0.005, 2.161, 11.453], [0.005, 6.483, 11.453], [2.157, 4.319, 13.485], [-2.167, 4.319, 13.485], [-1.131, 2.158, 13.854], [1.128, 2.157, 13.869], [-1.131, 6.481, 13.854], [1.128, 6.481, 13.869], [-0.005, 4.32, 14.805], [-0.005, -0.004, 14.805], [-0.008, 6.481, 16.098], [-0.008, 2.158, 16.098], [-2.168, 3.308, 16.034], [2.156, 3.308, 16.034], [-2.168, 5.33, 16.034], [2.155, 5.33, 16.034], [4.32, 4.319, 17.235], [-0.004, 4.319, 17.235], [1.041, 6.481, 18.42], [1.041, 2.157, 18.42], [-1.049, 2.157, 18.422], [-1.049, 6.481, 18.422], [-2.166, 4.319, 18.407], [2.158, 4.319, 18.407], [4.32, 4.319, 19.588], [-0.004, 4.319, 19.588], [-0.004, 6.481, 20.771], [-0.004, 2.157, 20.771], [-2.165, 3.275, 20.758], [2.158, 3.275, 20.758], [-2.166, 5.364, 20.757], [2.158, 5.364, 20.757], [4.32, 4.319, 21.944], [-0.004, 4.319, 21.944]]}}], "notes_on_the_results": {"notes": ["in cell 1 the two interfaces together are rich in the semiconductor's anions, as the search could choose among a face's endings and add atoms; a real contact with fewer to draw on could have another barrier", "the search could add or remove atoms at the chemical potentials given, as if from a reservoir, and the interface energy includes what that gained; had the two crystals been their only source, with pure elements left over, the same cells would give 1.88 J/m², or less if those elements reacted in turn", "the calculated gap is 0.2 to 0.4 eV narrower than the measured one"]}, "run_times": ["structure search with the learned potential PET-MAD, 2 runs (76 to 210 atoms): 789 to 1,899 s each on 16 vCPUs (AMD EPYC).", "r²SCAN relaxation in our DFT code (76 atoms): 85 s on 16 vCPUs (Intel Xeon).", "r²SCAN single point in our DFT code (76 atoms): 228 s on 16 vCPUs (AMD EPYC)."]}